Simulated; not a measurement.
{"formula": "Ca2Au3ZnSi4", "space_group": "P-4m2", "property": "Mössbauer parameters", "of": {"nucleus": "197Au"}, "method": {"name": "r²SCAN", "program": "dft", "known_error": "Those of linear gold(I) were 11 to 38% too small, and those of square-planar gold(III) up to 1.9 mm/s off, most of all where the measured one is near zero."}, "notes": ["Spin–orbit coupling is left out, which can move the gradients at and beside Au. In our tests it moved some heavy elements' by next to nothing, and Bi's in Bi₂Se₃ by over half.", "The line was fitted to shifts from −1.47 to +2.45 mm/s, so one outside that range may be further off."], "structure": {"cell": {"a": 4.135, "c": 10.843}, "sites": [["Ca", "2g", 0, 0.5, 0.2425], ["Au", "1a", 0, 0, 0], ["Au", "2g", 0, 0.5, 0.6373], ["Zn", "1b", 0.5, 0.5, 0], ["Si", "1c", 0.5, 0.5, 0.5], ["Si", "1d", 0, 0, 0.5], ["Si", "2g", 0, 0.5, 0.8626]], "relaxed_in": "r²SCAN", "starting_structure": "a calculated one from the Alexandria database"}, "values": {"sites": {"Au1": {"isomer_shift_mm_per_s": null, "quadrupole_splitting_mm_per_s": -1.43, "Vzz_1e21_V_per_m2": -13.5, "asymmetry": 0, "Vzz_axis": "along c"}, "Au2": {"isomer_shift_mm_per_s": null, "quadrupole_splitting_mm_per_s": -1.95, "Vzz_1e21_V_per_m2": -18.4, "asymmetry": 0.06, "Vzz_axis": "along c (towards a neighbouring Si)"}}}, "ground_state": {"method": "r²SCAN", "program": "dft", "energy_above_hull_meV_per_atom": 36, "magnetic_order": "none"}, "notes_on_the_results": {"notes": ["The parameters are for atoms at rest. Velocities are for the γ ray of 77.3 keV. The splitting has the sign of eQVzz, for the ground level's tabulated quadrupole moment Q of +547 mb (Stone, IAEA, INDC(NDS)-0833, 2021). A site's number counts its element's sites in the structure's order.", "At Au1 the isomer shift comes out as +2.95 mm/s.", "At Au2 the isomer shift comes out as +4.24 mm/s.", "By Löwdin's projections in the DFT code, Au1's d orbitals hold 9.58 electrons, and dxy + dx²−y² − (dxz + dyz)/2 − dz² is +0.05, with z along the axis of Vzz; Au2's d orbitals hold 9.50 electrons, and dxy + dx²−y² − (dxz + dyz)/2 − dz² is +0.01, with z along the axis of Vzz. These counts move charge from anions to cations, so they compare only between sites with like neighbours, and to about 0.03 electron. A positive imbalance makes Vzz more positive, but uneven p orbitals, which aren't counted, often outweigh it.", "The isomer shift is against a source in Pt, from the density at the nucleus by a straight line that is fitted to the measured shifts of 12 sites. It misses those by nearly a fifth of their range, so the shift isn't given as a value."]}, "run_times": {"this_property": ["r²SCAN single point with electric field gradients (10 atoms, 2,250 k-points): 1.7 min on 4 vCPUs (Intel Xeon).", "r²SCAN single point with electric field gradients on a coarser k-mesh as a check (10 atoms, 968 k-points): 74 s on 4 vCPUs (Intel Xeon).", "r²SCAN single point (10 atoms, 486 k-points): 32 s on 4 vCPUs (AMD EPYC).", "Together these used 14 vCPU-minutes."]}}